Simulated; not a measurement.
{"formula": "C36H28N2NiO2", "space_group": "P-1", "property": "effective masses", "method": {"name": "r²SCAN+rVV10 without spin–orbit coupling or phonons, as the bare bands' conductivity masses, averaged over each edge's carriers at 300 K", "program": "The DFT code and BoltzTraP2 26.3.1"}, "notes": ["A carrier's mass is the harmonic mean over directions.", "The distance to the next band is the least at one k-point, among the states within 0.1 eV of the edge.", "Values are capped at 50 mₑ. A heavier mass is only rough, and the interpolation's noise can make it far too light.", "Coordinates of k are in the reciprocal axes of the conventional cell."], "caution": "The crystal's structure or ground state is in some doubt; see the notes after the results.", "values": {"electron_mass_mₑ": 6.1, "electron_masses_by_direction_mₑ": {"at 3° from c": 2.6, "at 16° from a": 15, "at 16° from the normal to the ac plane": 31}, "electron_density_of_states_mass_mₑ": 6.8, "effective_density_of_conduction_states_at_300_K_per_cm3": 4.4e+20, "conduction_bottom_at": "zone-boundary point k = (0, 0.5, 0)", "distance_to_the_next_conduction_band_eV": 0.05, "hole_mass_mₑ": 8.4, "hole_masses_by_direction_mₑ": {"along c": 3.3, "at 14° from b": 20, "at 7° from the normal to the bc plane": "over 50"}, "hole_density_of_states_mass_mₑ": 9.4, "effective_density_of_valence_states_at_300_K_per_cm3": 7.2e+20, "valence_top_at": "zone-boundary point k = (0.5, −0.5, 0)", "distance_to_the_next_valence_band_eV": 0.49}, "structure": {"cell": {"a": 7.202, "b": 9.353, "c": 10.409, "alpha": 102.29, "beta": 95.08, "gamma": 106.05}, "sites": [["N", "2i", 0.1386, 0.9413, 0.8645], ["H", "2i", 0.031, 0.3436, 0.1184], ["H", "2i", 0.0568, 0.6209, 0.5741], ["H", "2i", 0.1226, 0.4487, 0.8651], ["H", "2i", 0.2371, 0.3662, 0.3239], ["H", "2i", 0.2619, 0.6729, 0.4073], ["H", "2i", 0.2565, 0.9647, 0.6968], ["H", "2i", 0.3345, 0.7803, 0.2125], ["H", "2i", 0.3261, 0.231, 0.1456], ["H", "2i", 0.3763, 0.1037, 0.5868], ["H", "2i", 0.3484, 0.4945, 0.1096], ["H", "2i", 0.4483, 0.2236, 0.4038], ["H", "2i", 0.4199, 0.3696, 0.8751], ["H", "2i", 0.4802, 0.0277, 0.1346], ["H", "2i", 0.505, 0.4197, 0.7325], ["Ni", "1a", 0, 0, 0], ["C", "2i", -0.0058, 0.2527, 0.5687], ["C", "2i", 0.0396, 0.3205, 0.4623], ["C", "2i", 0.0685, 0.1065, 0.7274], ["C", "2i", 0.0908, 0.8714, 0.2093], ["C", "2i", 0.1155, 0.1719, 0.6165], ["C", "2i", 0.1227, 0.6791, 0.8727], ["C", "2i", 0.1633, 1.004, 0.7637], ["C", "2i", 0.1708, 0.7346, 0.3692], ["C", "2i", 0.2122, 0.7935, 0.2625], ["C", "2i", 0.2024, 0.3124, 0.4048], ["C", "2i", 0.2102, 0.5634, 0.8643], ["C", "2i", 0.2318, 0.8258, 0.8678], ["C", "2i", 0.2788, 0.1629, 0.5534], ["C", "2i", 0.3216, 0.232, 0.4505], ["C", "2i", 0.4086, 0.5916, 0.8539], ["C", "2i", 0.4308, 0.857, 0.8622], ["C", "2i", 0.4824, 0.2591, 0.1435], ["C", "2i", 0.4986, 0.5348, 0.1621], ["O", "2i", 0.1376, 0.9205, 0.1059]], "relaxed_in": "r²SCAN+rVV10", "starting_structure": "a measured one from the Crystallography Open Database"}, "ground_state": {"method": "r²SCAN+rVV10", "program": "dft", "energy_above_hull_meV_per_atom": 166, "magnetic_order": "none"}, "notes_on_the_results": {"notes": ["The valence band comes within 0.02 eV of its top at the zone-boundary point k = (0, 0.5, 0) too.", "Holes, whose edge lies at the zone-boundary point k = (0.5, −0.5, 0): 3.32 mₑ along c, 20.2 at 14° from b and 180 at 7° from the normal to the bc plane, with a harmonic mean of 8.42. Their band comes within 0.02 eV of that edge at the zone-boundary point k = (0, 0.5, 0), where the gap counts as direct. Their density-of-states mass, with all bands and valleys, is 9.37 mₑ. At the edge's own wavevector, the next band lies 0.59 eV lower. Among the states within 0.1 eV of the edge, that vertical distance falls to about 0.49 eV.", "The remaining notes are on the crystal's structure and ground state.", "Its volume ends 7% smaller and its cell's b ends 6% shorter than in the measured structure from which it began. The calculation leaves out thermal and zero-point expansion.", "In our tests on crystals of molecules, so narrow a gap in r²SCAN+rVV10 was typically 40 to 50% narrower than HSE06's."], "on_the_method": {"known_error": "We have no test on crystals of molecules or on bands as narrow as its electrons' and holes', whose masses depend strongly on the functional, and whose real carriers often hop as small polarons."}}, "run_times": {"this_property": ["r²SCAN+rVV10 single point with band energies, 6 runs (69 atoms, 16 k-points): from 8 s (bands at 14 k-points) to 1.7 min (bands at 320 k-points) on 16 vCPUs, summing to 4.5 min.", "BoltzTraP2, band interpolation and Boltzmann transport (69 atoms, 4 bands, 326 irreducible k-points): 4 s on 4 vCPUs (AMD EPYC).", "Together these used 73 vCPU-minutes."]}}